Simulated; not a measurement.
{"formula": "AgS3Br", "space_group": "P-1", "property": "refractive index and optical absorption", "method": {"name": "r²SCAN+rVV10 by independent particles, moved to HSE06's gap, without excitons, local fields, phonons or spin–orbit coupling", "program": "dft", "known_error": "In our tests on 54 crystals with direct gaps over 1.2 eV, it missed the refractive index measured below the gap by 3% on average, while Abbe numbers were about a quarter too high, and absorption near the edge was often only half the measured."}, "notes": ["Local fields would lower the index and the absorption most for light polarised perpendicular to its layers. In our tests on four layered semiconductors, that index less the one within the layers was 0.2 to 0.6 too high, so a large birefringence may be half the real one, and a small one many times too small or of the wrong sign.", "The onsets share the error of HSE06's gap. In our tests on 80 compounds of Cu or Ag, HSE06 missed the measured gap by 0.35 eV on average, and was usually too narrow.", "The remaining notes are on the crystal's structure and ground state.", "r²SCAN+rVV10 puts Cu's and Ag's filled d levels too high, so such a compound's gap is typically 0.6 to 1.1 eV too narrow, and can close."], "caution": "Some of these results are doubtful; see the notes after them.", "values": {"refractive_index_at_long_wavelengths": 2.21, "electronic_permittivity": 4.89, "refractive_index_at_589_nm": 2.33, "refractive_index_at_589_nm_by_polarisation": {"at 45° from b": 2.13, "at 45° from c": 2.17, "at 3° from a": 2.66}, "birefringence_at_long_wavelengths": 0.434, "birefringence_at_589_nm": 0.527, "abbe_number": null, "onset_of_direct_absorption_at_1_per_μm_eV": 2.95, "onset_above_band_gap_eV": 0.51, "onset_of_direct_absorption_at_10_per_μm_eV": 3.66, "direct_absorption_at_589_nm_per_μm": 0, "efficiency_of_an_ideal_solar_cell_0.5_μm_thick_by_direct_absorption_percent": 3.9}, "structure": {"cell": {"a": 4.39, "b": 4.371, "c": 13.678, "alpha": 91.93, "beta": 102.58, "gamma": 85.82}, "sites": [["Ag", "2i", 0.2301, 0.2267, -0.0007], ["S", "2i", 0.0784, 0.8788, 0.7049], ["S", "2i", 0.2812, 0.389, 0.3606], ["S", "2i", 0.3331, 0.9135, 0.5952], ["Br", "2i", 0.354, 0.7333, 0.1234]], "relaxed_in": "r²SCAN+rVV10", "starting_structure": "a calculated one from the Alexandria database"}, "ground_state": {"method": "r²SCAN+rVV10", "program": "dft", "energy_above_hull_meV_per_atom": 56, "magnetic_order": "none"}, "notes_on_the_results": {"notes": ["Every transition is moved up by 0.84 eV, which makes the least direct gap 2.92 eV, as in HSE06. The band gap in HSE06 is 2.44 eV, and without phonons nothing is absorbed between the two.", "The transition across r²SCAN+rVV10's least direct gap, at Γ, is weak: its Kane energy 2|p|²/m is 0.44 eV, as a mean over polarisations. No transition at that point up to 3.0 eV higher has a mean Kane energy of 1 eV.", "Some polarisation reaches 1 per μm at 2.92 eV, and at 3.09 eV all of them do, a spread of 0.17 eV. The first polarisation lies at 8° from a and the last nearly perpendicular to the ab plane, 81° apart.", "Up to 10 eV, the mean ε₂, smoothed by 0.1 eV, has peaks of 5.1 at 5.2 eV and 5.6 at 8.0 eV.", "The mean index rises by 0.1078 from 656 to 486 nm, for an Abbe number of 12.3, which doesn't count, since with phonons the crystal would absorb some of that light across its indirect gap.", "Sunlight (AM1.5G) offers 7.0 mA/cm² above the band gap of 2.44 eV, of which a film 500 nm thick on a mirror, with no reflection at its front, absorbs 2.0 by direct transitions. With only the radiative loss of a perfect absorber with that gap, a film's efficiency would be 3.9%. With so indirect a gap a real film also absorbs with a phonon's help, as silicon does, and could be far more efficient.", "The remaining notes are on the crystal's structure and ground state.", "The crystal's relaxation moved far from the starting structure."]}, "run_times": {"this_property": ["HSE06 single point with band energies (10 atoms, 50 k-points, bands at 8 k-points): 14 s on 16 vCPUs (AMD EPYC).", "r²SCAN+rVV10 single point with independent-particle optics (10 atoms, 80 k-points, 40-point k-mesh for the optics, 91 bands, k·p interpolation between the k-points): 75 s on 4 vCPUs (Intel Xeon).", "r²SCAN+rVV10 single point with independent-particle optics (10 atoms, 80 k-points, 1 k-point for the optics, 19 empty bands): 12 s on 16 vCPUs (Intel Xeon).", "Together these used 12 vCPU-minutes."]}}